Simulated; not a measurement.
{"formula": "BaAg2SiSe3S", "space_group": "P1", "property": "piezoelectric response", "method": {"name": "r²SCAN+rVV10, from the Berry phases and stresses of strained cells, the Born charges and the vibrations at Γ, at 0 K, with the response to a field in r²SCAN", "program": "dft", "known_error": "In our tests of r²SCAN on three crystals like wurtzite, d₃₃ was 2 to 20% from the measured one, and a soft crystal's coefficients, or those whose electrons' and atoms' parts largely cancel, can be much further off."}, "notes": ["The coefficients are the independent ones of one domain, in Voigt's notation, with x along a and y in the plane of a and b. e is for a held strain, and d for a free crystal. Both change sign in the inverted crystal.", "The remaining notes are on the crystal's structure and ground state.", "r²SCAN+rVV10 puts Cu's and Ag's filled d levels too high, so such a compound's gap is typically 0.6 to 1.1 eV too narrow, and can close."], "values": {"largest_longitudinal_e_C_per_m2": 0.22, "largest_longitudinal_d_pC_per_N": 5.3, "largest_shear_d_pC_per_N": 12.1, "size_of_hydrostatic_d_pC_per_N": 2.3, "largest_longitudinal_g_mV_m_per_N": 49.9, "largest_thickness_coupling_k2_percent": 0.6, "largest_shear_thickness_coupling_k2_percent": 1.5, "largest_clamped_film_e31f_C_per_m2": 0.24, "largest_harvesting_figure_GPa": 0.52, "e_C_per_m2": {"e11": 0.18, "e12": -0.02, "e13": 0.05, "e14": 0.04, "e15": 0.02, "e16": -0.08, "e21": -0.07, "e22": 0.16, "e23": 0.02, "e24": -0.04, "e25": -0.02, "e26": 0.03, "e31": -0.06, "e32": 0.13, "e33": 0.07, "e34": -0.01, "e35": -0.05, "e36": -0.02}, "d_pC_per_N": {"d11": 3.8, "d12": -2.9, "d13": 0.5, "d14": 3.2, "d15": -0.7, "d16": -3.8, "d21": -3.2, "d22": 5.0, "d23": -0.6, "d24": -2.8, "d25": 0.1, "d26": 2.5, "d31": -2.9, "d32": 3.6, "d33": 0.8, "d34": 0.4, "d35": -3.6, "d36": -1.2}}, "structure": {"cell": {"a": 6.339, "b": 6.43, "c": 6.42, "alpha": 112.78, "beta": 114.26, "gamma": 101.07}, "sites": [["Ag", "1a", 0, 0, 0], ["Ag", "1a", 0.3669, 0.3692, 0.9712], ["Ba", "1a", 0.1791, 0.6934, 0.476], ["Si", "1a", 0.6983, 0.1868, 0.4789], ["Se", "1a", 0.3526, 0.8413, 0.1019], ["Se", "1a", 0.6511, 0.5294, 0.4799], ["Se", "1a", 0.7193, 0.2191, 0.8541], ["S", "1a", 0.0312, 0.1668, 0.4844]], "relaxed_in": "r²SCAN+rVV10", "starting_structure": "a calculated one from the Open Quantum Materials Database"}, "ground_state": {"method": "r²SCAN+rVV10", "program": "dft", "energy_above_hull_meV_per_atom": 8, "magnetic_order": "none"}, "notes_on_the_results": {"notes": ["Elastic constants, with the atoms free and no field: C₁₁ = 69.1, C₁₂ = 35.9, C₁₃ = 33.0, C₂₂ = 62.1, C₂₃ = 35.0, C₃₃ = 88.4, C₄₄ = 17.1, C₅₅ = 16.8 and C₆₆ = 20.5 GPa, among others.", "The longitudinal e is largest in size along (x, y, z) = (−0.96, 0.29, 0.00), at −0.22 C/m². Of that, +0.31 comes from the electrons with the atoms held, and −0.53 from the atoms' shifts, to which the vibration at 496 cm⁻¹ (60% Si and 39% S, by kinetic energy) gives −0.29.", "A plate's most nearly longitudinal thickness vibration has a coupling k² of up to 0.6%, with the plate's normal along (x, y, z) = (−0.98, 0.15, 0.13). Along it, the static permittivity with the cell held is 11.5, and the stiffness against stretching is 70 GPa. A shear thickness vibration's k² is up to 1.5%, with the normal along (x, y, z) = (−0.56, 0.81, −0.17). Its motion is along (x, y, z) = (0.78, 0.57, −0.26), with an e of 0.16 C/m² in size and a stiffness at zero field of 15.5 GPa. The static permittivity along that normal is 11.8.", "In a film that its substrate holds in the plane, the transverse coefficient e₃₁,f, which is the charge on its faces for a stretch in the plane, is up to 0.24 C/m² in size, with the film's normal along (x, y, z) = (−0.84, 0.43, 0.33). With that normal, e₃₁,f is +0.24 C/m² for a stretch along (x, y, z) = (0.27, 0.86, −0.43), against −0.01 for one across that. Of the +0.24, −0.28 comes from the electrons with the atoms held, and +0.52 from the atoms' shifts. The harvesting figure e₃₁,f²/ε is up to 0.52 GPa, with the normal along (x, y, z) = (−0.88, 0.40, 0.27), where the film's relative permittivity is 12.6.", "In size, the largest longitudinal d is 5.3 pC/N, along (x, y, z) = (−0.94, 0.30, 0.17). The largest voltage coefficient g of a plate with electrodes on its faces, which is d over the free crystal's permittivity, both along its normal, is 49.9 mV m/N, along (x, y, z) = (−0.96, 0.27, 0.12). The largest shear coefficient of any cut is 12.1 pC/N in size, with the field along (x, y, z) = (−0.57, 0.82, 0.11), and the shear in a plane that contains the field. The hydrostatic coefficient, which is the polarisation that an equal pressure on all sides gives, is 2.3 pC/N in size."]}, "run_times": {"this_property": ["r²SCAN+rVV10 finite-difference Γ-point phonons with their ground state (8 atoms, 5×5×5 k-mesh): 3.8 min on 16 vCPUs (AMD EPYC).", "r²SCAN DFPT permittivity and Born charges with their ground state (8 atoms, 5×5×5 k-mesh, further k-points of its own for the field's response): 51 s on 16 vCPUs (AMD EPYC).", "r²SCAN+rVV10 single point with Berry-phase polarisation, 13 runs (8 atoms, 150 k-points): 10 to 13 s each on 16 vCPUs (AMD EPYC), summing to 2.4 min.", "Together these used 1.9 vCPU-hours."]}}